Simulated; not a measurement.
{"material": "amorphous SiO₂/largely crystalline HfO₂ with an oxide layer of 50% Dy and 50% Zr, at 3.6×10¹⁴ cations/cm²", "family": "thinner and thicker dipole layers between amorphous silica and largely crystalline hafnia", "design": {"dopant": "Dy", "codopant": "Zr", "share": 50, "cations": 4}, "added_cations_1e14_per_cm2": {"Dy": 1.81, "Zr": 1.81}, "method": "Learned potentials made this structure. NEP89 quenched the two films, and PET-MAD relaxed them, and then, with every mass set to 25 u, melted the middle of the stack at 5000 K, held it at 3200 K for 4.5 ps, cooled it to 1400 K in 9 ps and then to 100 K, and relaxed it. r²SCAN in our DFT code at 500 eV (PAW, Γ point, dipole correction) then relaxed it for up to 12 steps, towards 0.12 eV/Å. Atoms tagged 0 stayed where the potentials put them, and those tagged 2 moved as one body. The undoped stacks' and crystalline oxides' values were calculated beforehand in our DFT code, with the same PAW files. A threshold shift is the vacuum step of a blank, which is the same stack with a layer of HfO₂, less this stack's. The learned potential is poor for open 4f shells, so it melted Y in place of Dy, and only the DFT relaxation tells the two apart. There Dy is trivalent, with its 4f electrons held in the core, so their levels are left out of the gap. The blank's layer has as many cations as this one. What HSE06 adds to the blank is taken from a blank with eight. No cell was tested for whether bonds still join the silica to the hafnia.", "check_against_measurements": "At this dose the method failed its check. With La, Al and Y, mean shifts from the blank were 0.165 V off, where predicting no shift gives 0.166, though the three came out in the measured order. From the stack with no layer, which wasn't the check's zero, they were 0.05 V off. The measured values were interpolated or scaled from other doses, and the other elements and quantities are unchecked at this one. Measured with Dy alone, in other stacks: about −0.25 V from a 1 nm cap, of which an unknown share reached the interface (Van Elshocht et al., Journal of Vacuum Science and Technology B 27, 209, 2009). No measured shift was compared for Zr.", "limits": "There is no silicon channel, gate metal or fixed charge, and the layer was put at the interface by hand. The potentials have no explicit long-range electrostatics. PET-MAD's energies favour large dipoles more than r²SCAN's do, so it probably exaggerates differences between layers. The slab's free faces can set its gap. The melt's height is fixed by an assumed volume for each oxide, which the added thickness mostly repeats.", "note": "This is one small glass. Its step scatters from glass to glass by 0.6 to 1.2 V, depending on the layer, so only the mean of many is a prediction. A state's shares are as our DFT code divides it among the atoms, and another division would give other shares.", "caution": "Some of these results are doubtful; see the notes after them.", "zero_of_the_shifts": "The blank only adds HfO₂ to HfO₂, which should shift nothing, yet its vacuum step lies 0.21 ± 0.05 V from that of the stack with no layer, for an unknown cause. So the zero of these shifts is unsure by about that much, and those from the blank were mostly more negative than the measured ones. This layer's mean shift is negative from the blank and positive from the stack with no layer, so the calculation doesn't show which way it moves a threshold.", "threshold_shift_of_all_cells_V": {"mean": -0.064, "standard_error": 0.065, "cells": 128, "mean_from_the_stack_with_no_layer": 0.15}, "r2SCAN": {"vacuum_step_hafnia_less_silica_eV": -1.629, "slab_gap_eV": 4.318, "highest_filled_state_shares": {"O": 0.94, "Si": 0.01, "Hf": 0.02, "Dy": 0.01, "Zr": 0.02}, "lowest_empty_state_shares": {"O": 0.39, "Si": 0.0, "Hf": 0.61, "Dy": 0.0, "Zr": 0.0}, "threshold_shift_V": -0.618, "largest_force_left_eV_per_angstrom": 0.118, "dopants": {"Dy": {"effective_coordination_number": 4.15, "oxygen_bond_angstrom": 2.206, "share_of_its_oxygens_on_Si": 0.56, "share_of_its_oxygens_on_Hf": 0.44}, "Zr": {"effective_coordination_number": 4.64, "oxygen_bond_angstrom": 2.063, "share_of_its_oxygens_on_Si": 0.55, "share_of_its_oxygens_on_Hf": 0.45}}, "Si_O_Si_bridges": 42, "oxygens_on_one_Si": 12, "O_O_bonds": 0}, "structure_from_the_learned_potentials": {"cell_angstrom": [10.5, 10.5, 28.0], "elements": "O O O O Si Si O Si Si Si Si O O Si O O O O Si O O O Si O O O Si Si O Si Si Si Si O O O O Si O O O Si O Si O O O O Si O O O O O O Si Si O Si O O O O O Si O O O O Si O O Hf O O O O O O O O O O O O O O Hf O Hf O Hf O O Hf O O O O O Hf Hf O Hf O O O O O Hf O Hf Hf Hf O Hf O Hf O Hf O O O O O O Hf Hf Hf O Hf O O O Hf Hf Hf O O O O Hf Hf O Dy Dy O O Zr O O O Zr O O", "tags": "11100110101111110100100100100100010101110111101110000011010011101010010111211112112221122211221212112121222222211222121212121112221211212112111211111111111", "positions_angstrom": [[1.276, 3.054, 10.62], [6.165, 7.425, 17.168], [1.846, 2.231, 15.183], [1.158, 9.436, 7.369], [10.282, 9.322, 8.176], [4.253, 8.072, 15.769], [0.164, 8.081, 11.887], [3.871, 9.848, 6.684], [2.83, 2.67, 13.99], [7.702, 5.45, 6.635], [3.726, 0.27, 9.54], [4.81, 7.47, 11.206], [0.015, 5.757, 13.511], [7.376, 6.06, 13.797], [3.452, 9.359, 12.719], [2.935, 8.945, 15.233], [6.388, 6.367, 6.436], [0.662, 0.494, 16.792], [8.786, 3.986, 9.028], [4.925, 8.612, 6.514], [10.24, 4.627, 9.289], [4.45, 1.598, 9.005], [5.206, 7.167, 7.197], [8.588, 9.574, 11.725], [5.641, 7.363, 8.762], [8.546, 9.056, 5.596], [2.243, 8.886, 13.748], [4.771, 2.083, 7.492], [7.656, 3.997, 5.901], [1.188, 4.597, 10.001], [1.164, 9.407, 5.758], [3.706, 4.853, 8.092], [9.131, 0.048, 5.999], [4.662, 5.093, 9.41], [3.899, 6.18, 7.156], [8.126, 3.592, 10.432], [9.299, 10.493, 7.628], [7.172, 4.226, 11.594], [6.09, 9.529, 12.615], [1.287, 5.737, 11.169], [9.624, 7.906, 7.715], [10.169, 9.527, 11.318], [2.05, 7.338, 13.316], [7.657, 9.133, 12.988], [4.714, 10.033, 10.561], [0.422, 7.996, 5.35], [2.361, 0.689, 10.254], [6.55, 5.61, 10.942], [5.417, 6.392, 10.082], [3.931, 3.467, 7.26], [6.352, 2.299, 7.36], [4.395, 0.877, 6.449], [0.125, 0.099, 5.292], [2.744, 9.601, 5.499], [5.557, 8.95, 15.461], [1.525, 1.582, 11.307], [9.46, 7.758, 6.079], [0.285, 0.542, 11.669], [7.792, 2.586, 6.706], [8.871, 6.288, 5.859], [8.055, 4.887, 12.848], [6.313, 3.028, 12.203], [7.694, 7.554, 13.268], [8.246, 1.367, 5.716], [4.741, 8.996, 11.787], [8.867, 2.793, 7.917], [2.4, 1.886, 12.639], [2.251, 5.004, 8.791], [7.91, 5.144, 8.241], [0.823, 6.657, 12.468], [3.472, 9.816, 8.272], [10.422, 9.416, 9.74], [2.038, 2.4, 17.168], [3.862, 6.474, 15.577], [1.51, 9.459, 22.705], [5.811, 5.687, 13.895], [0.585, 5.897, 18.783], [8.615, 7.777, 17.071], [5.909, 5.741, 18.943], [6.752, 5.961, 22.708], [3.149, 9.648, 19.127], [3.319, 4.133, 16.922], [1.824, 7.709, 20.888], [9.567, 9.464, 22.656], [9.564, 5.968, 22.663], [8.618, 0.619, 16.797], [0.528, 2.404, 18.544], [5.605, 0.711, 22.277], [4.354, 4.218, 20.695], [8.196, 5.964, 21.186], [5.755, 9.383, 18.73], [4.912, 7.5, 18.771], [4.354, 0.711, 20.69], [7.08, 4.213, 20.892], [7.416, 5.88, 17.291], [7.079, 0.712, 20.892], [3.294, 5.955, 18.917], [4.31, 5.971, 22.653], [8.573, 5.93, 18.986], [0.913, 9.786, 14.007], [5.608, 4.213, 22.28], [4.65, 0.696, 18.573], [7.078, 7.713, 20.895], [4.658, 4.149, 18.556], [1.828, 0.711, 20.888], [9.607, 0.713, 20.702], [9.566, 2.462, 22.657], [6.753, 9.463, 22.708], [1.825, 4.215, 20.882], [2.942, 9.46, 21.172], [4.311, 9.464, 22.645], [9.773, 0.64, 18.526], [2.035, 9.5, 17.444], [0.362, 0.711, 22.283], [9.606, 4.215, 20.703], [5.604, 7.712, 22.281], [8.633, 4.082, 17.055], [0.362, 4.212, 22.284], [3.65, 8.092, 17.318], [0.36, 7.71, 22.286], [8.099, 10.13, 14.21], [1.509, 5.958, 22.706], [8.428, 9.524, 18.972], [1.509, 2.465, 22.699], [7.212, 2.607, 15.17], [3.242, 2.513, 18.994], [7.226, 2.382, 17.125], [2.945, 5.963, 21.175], [8.194, 9.463, 21.184], [4.312, 2.464, 22.644], [9.943, 4.148, 18.574], [6.753, 2.462, 22.704], [6.084, 0.664, 17.015], [3.237, 0.72, 17.125], [8.197, 2.462, 21.183], [9.936, 7.708, 18.553], [2.944, 2.464, 21.17], [5.781, 2.491, 18.663], [8.504, 2.365, 18.968], [9.607, 7.71, 20.702], [0.742, 4.378, 16.76], [1.995, 5.917, 17.305], [7.05, 9.332, 17.127], [4.354, 7.711, 20.692], [9.684, 4.286, 14.827], [6.262, 1.514, 13.71], [9.817, 2.177, 14.275], [8.035, 5.816, 15.254], [9.994, 0.466, 14.972], [4.401, 2.406, 14.45], [0.498, 9.467, 18.814], [2.912, 4.294, 13.942], [4.592, 4.628, 15.023], [1.032, 7.685, 17.048], [5.932, 4.357, 16.792]]}, "structure_after_r2SCAN": {"cell_angstrom": [10.5, 10.5, 28.0], "elements": "O O O O Si Si O Si Si Si Si O O Si O O O O Si O O O Si O O O Si Si O Si Si Si Si O O O O Si O O O Si O Si O O O O Si O O O O O O Si Si O Si O O O O O Si O O O O Si O O Hf O O O O O O O O O O O O O O Hf O Hf O Hf O O Hf O O O O O Hf Hf O Hf O O O O O Hf O Hf Hf Hf O Hf O Hf O Hf O O O O O O Hf Hf Hf O Hf O O O Hf Hf Hf O O O O Hf Hf O Dy Dy O O Zr O O O Zr O O", "tags": "11100110101111110100100100100100010101110111101110000011010011101010010111211112112221122211221212112121222222211222121212121112221211212112111211111111111", "positions_angstrom": [[1.31, 3.016, 10.583], [6.403, 7.359, 16.973], [2.002, 2.205, 15.03], [1.158, 9.436, 7.369], [10.282, 9.322, 8.176], [4.422, 7.987, 15.593], [0.231, 8.048, 11.851], [3.871, 9.848, 6.684], [3.008, 2.623, 13.856], [7.702, 5.45, 6.635], [3.776, 0.248, 9.528], [4.89, 7.444, 11.197], [0.111, 5.746, 13.492], [7.524, 6.016, 13.673], [3.558, 9.35, 12.626], [3.096, 8.876, 15.106], [6.388, 6.367, 6.436], [0.874, 0.431, 16.632], [8.786, 3.986, 9.028], [4.925, 8.612, 6.514], [10.236, 4.612, 9.316], [4.45, 1.598, 9.005], [5.206, 7.167, 7.197], [8.689, 9.604, 11.735], [5.641, 7.363, 8.762], [8.546, 9.056, 5.596], [2.375, 8.832, 13.639], [4.771, 2.083, 7.492], [7.656, 3.997, 5.901], [1.204, 4.563, 9.985], [1.164, 9.407, 5.758], [3.706, 4.853, 8.092], [9.131, 0.048, 5.999], [4.672, 5.082, 9.402], [3.899, 6.18, 7.156], [8.114, 3.506, 10.392], [9.299, 10.493, 7.628], [7.2, 4.184, 11.546], [6.208, 9.497, 12.548], [1.332, 5.692, 11.146], [9.624, 7.906, 7.715], [10.257, 9.512, 11.309], [2.175, 7.293, 13.206], [7.757, 9.082, 12.956], [4.823, 10.02, 10.498], [0.422, 7.996, 5.35], [2.392, 0.612, 10.223], [6.595, 5.57, 10.894], [5.453, 6.366, 10.061], [3.931, 3.467, 7.26], [6.352, 2.299, 7.36], [4.395, 0.877, 6.449], [0.125, 0.099, 5.292], [2.744, 9.601, 5.499], [5.731, 8.838, 15.251], [1.6, 1.55, 11.258], [9.46, 7.758, 6.079], [0.369, 0.524, 11.673], [7.792, 2.586, 6.706], [8.871, 6.288, 5.859], [8.175, 4.822, 12.735], [6.326, 3.02, 12.197], [7.856, 7.496, 13.132], [8.246, 1.367, 5.716], [4.854, 8.982, 11.72], [8.867, 2.793, 7.917], [2.582, 1.84, 12.514], [2.251, 5.004, 8.791], [7.91, 5.144, 8.241], [0.899, 6.627, 12.425], [3.472, 9.816, 8.272], [10.46, 9.416, 9.732], [2.255, 2.328, 17.003], [3.989, 6.392, 15.453], [1.78, 9.385, 22.507], [5.95, 5.701, 13.765], [0.841, 5.824, 18.616], [8.852, 7.721, 16.878], [6.161, 5.668, 18.759], [7.023, 5.886, 22.51], [3.409, 9.586, 18.933], [3.528, 4.057, 16.74], [2.095, 7.634, 20.69], [9.838, 9.389, 22.457], [9.835, 5.894, 22.464], [8.834, 0.585, 16.644], [0.765, 2.334, 18.386], [5.876, 0.637, 22.078], [4.625, 4.144, 20.497], [8.467, 5.89, 20.988], [6.015, 9.327, 18.499], [5.167, 7.438, 18.575], [4.625, 0.637, 20.492], [7.351, 4.139, 20.694], [7.63, 5.807, 17.13], [7.35, 0.638, 20.694], [3.553, 5.889, 18.708], [4.581, 5.897, 22.455], [8.831, 5.864, 18.793], [1.046, 9.709, 13.914], [5.879, 4.138, 22.081], [4.89, 0.619, 18.357], [7.349, 7.638, 20.696], [4.893, 4.079, 18.358], [2.098, 0.637, 20.69], [9.877, 0.638, 20.504], [9.837, 2.388, 22.458], [7.024, 9.388, 22.51], [2.096, 4.14, 20.684], [3.213, 9.386, 20.974], [4.582, 9.389, 22.447], [10.015, 0.564, 18.359], [2.266, 9.437, 17.262], [0.633, 0.636, 22.085], [9.876, 4.14, 20.505], [5.875, 7.638, 22.082], [8.846, 4.008, 16.883], [0.633, 4.137, 22.085], [3.9, 8.059, 17.153], [0.63, 7.635, 22.088], [8.195, 9.996, 14.245], [1.779, 5.883, 22.508], [8.692, 9.444, 18.781], [1.78, 2.39, 22.501], [7.452, 2.58, 14.999], [3.493, 2.441, 18.8], [7.465, 2.3, 16.959], [3.216, 5.888, 20.976], [8.465, 9.388, 20.986], [4.582, 2.389, 22.446], [10.187, 4.086, 18.386], [7.024, 2.388, 22.505], [6.29, 0.6, 16.756], [3.46, 0.655, 16.927], [8.467, 2.388, 20.984], [10.176, 7.647, 18.354], [3.214, 2.39, 20.972], [6.022, 2.411, 18.464], [8.743, 2.294, 18.784], [9.878, 7.635, 20.504], [0.944, 4.301, 16.598], [2.216, 5.837, 17.117], [7.264, 9.258, 16.867], [4.625, 7.636, 20.494], [9.79, 4.173, 14.698], [6.385, 1.451, 13.643], [9.992, 2.082, 14.114], [8.188, 5.752, 15.115], [10.149, 0.396, 14.853], [4.556, 2.335, 14.376], [0.754, 9.395, 18.644], [3.124, 4.24, 13.763], [4.776, 4.57, 14.871], [1.266, 7.612, 16.877], [6.134, 4.294, 16.609]]}, "notes_on_the_results": {"known_limit": "Where our DFT code holds a lanthanide's 4f shell in the core, it uses pslibrary's PAW files with an added f projector. That projector was set by agreement with VASP, so a repeat in VASP isn't wholly independent. "}, "run_times": ["melt and quench of 2 cells with the learned potential PET-MAD, 64 runs (155 atoms): 1,913 to 5,503 s each on 4 vCPUs (AMD EPYC, Intel Xeon).", "r²SCAN relaxation in our DFT code, 128 runs (155 atoms): 96 to 713 s each on 16 vCPUs (AMD EPYC, Intel Xeon).", "HSE06 single point in our DFT code, 4 runs (155 atoms): 552 to 812 s each on 16 vCPUs (AMD EPYC)."]}